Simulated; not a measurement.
{"formula": "Sr2FeNbO6", "space_group": "P2_1/c", "property": "relaxed structure and formation energy", "method": {"name": "r²SCAN+U (U = 2.5 eV on Fe)", "program": "dft", "known_error": "On oxides and halides with a U in our tests, it missed measured formation enthalpies by 0.03 eV per atom and volumes by 1% on average. Its competing phases and elements may have used any of our builds. Put on one zero, their energies agreed within 0.13 meV per atom in nine of ten, but about one magnetic run in fifty ended in another state."}, "notes": ["A learned potential took the relaxation's first steps, and DFT finished it. No distortion of lower symmetry was looked for, except any that an order of spins or orbitals brings, so the crystal may be unstable against one.", "The hull is built from a list of measured and predicted phases of these elements, in the same method. Most of those were relaxed by a learned potential and then loosely by DFT, which in a few left the potential's cell as it was.", "The energies of the metals with a U, and of O₂, F₂ and Cl₂, each have a shift that is fitted to measured formation enthalpies.", "A label such as O1 counts that element's sites, in the structure's order.", "The formation energy is relative to fcc Sr (ferromagnetic in r²SCAN, unlike the real metal; the moments lower that metal by about 8 meV per Sr atom), Fe's fitted energy, bcc Nb and O₂'s fitted energy.", "Its gap is called direct or indirect in the zone of the magnetic cell, which is twice as large as the crystal's primitive cell and folds its bands.", "In our tests on oxides, the gap in r²SCAN with a U missed measured ones by 0.5 eV on average, and was about as often too wide as too narrow.", "r²SCAN+U can choose the wrong magnetic order, or give one to a crystal that really has none."], "structure": {"cell": {"a": 5.633, "b": 5.612, "c": 9.724, "beta": 125.4}, "sites": [["Sr", "4e", 0.2472, 0.0096, 0.7497], ["Fe", "2a", 0, 0, 0], ["Nb", "2d", 0.5, 0, 0.5], ["O", "4e", 0.2128, 0.2334, 0.4747], ["O", "4e", 0.2415, 0.7374, 0.4746], ["O", "4e", 0.3012, 0.0036, 0.2523]], "relaxed_in": "r²SCAN+U (U = 2.5 eV on Fe)", "before_relaxation": {"source": "a calculated one from the Alexandria database", "space_group": "P2_1/c", "cell": {"a": 5.687, "b": 5.675, "c": 9.834, "beta": 125.32}, "sites": [["Sr", "4e", 0.2464, 0.0148, 0.7496], ["Fe", "2a", 0, 0, 0], ["Nb", "2d", 0.5, 0, 0.5], ["O", "4e", 0.2039, 0.2284, 0.4726], ["O", "4e", 0.2441, 0.7307, 0.4722], ["O", "4e", 0.3048, 0.0061, 0.2517]]}}, "values": {"formation_energy_eV_per_atom": -2.947, "energy_above_hull_meV_per_atom": 0, "band_gap_eV": 2.58, "gap_is_direct": false, "least_direct_gap_eV": 2.61, "density_g_per_cm3": 5.57, "volume_Å3_per_atom": 12.53, "magnetic_order": "antiferromagnetic", "kind_of_order_is_decided_in_this_method": true, "net_moment_μB_per_formula_unit": 0.0, "dimensions_of_bonding": 3, "is_polar": false, "nearest_neighbours_Å": {"Nb–O": 1.98, "Fe–O": 2.02, "Sr–O": 2.56}, "neighbours": {"Sr": "12 O at 2.56 to 3.08 Å [SrO₁₂ cuboctahedron]", "Fe": "6 O at 2.02 Å [FeO₆ octahedron]", "Nb": "6 O at 1.98 Å [NbO₆ octahedron]", "O1": "1 Nb at 1.98 Å, 1 Fe at 2.02 Å (Nb–O–Fe 167°) and 4 Sr at 2.60 to 3.06 Å", "O2": "1 Nb at 1.98 Å, 1 Fe at 2.02 Å (Nb–O–Fe 167°) and 4 Sr at 2.61 to 3.06 Å", "O3": "1 Nb at 1.98 Å, 1 Fe at 2.02 Å (Nb–O–Fe 164°) and 4 Sr at 2.56 to 3.08 Å"}, "shortest_distances_of_other_pairs_Å": {"Sr–Fe": 3.39, "Sr–Nb": 3.39, "Sr–Sr": 3.96, "Fe–Nb": 3.96}, "lowest_mixture_of_other_formulas": [{"formula": "Sr5Nb4O15", "space_group": "P-3c1", "share_of_atoms": 0.6, "formation_energy_eV_per_atom": -3.308, "structure_is_from": "the Materials Project"}, {"formula": "Sr2Fe2O5", "space_group": "Ima2", "share_of_atoms": 0.338, "formation_energy_eV_per_atom": -2.415}, {"formula": "Fe2O3", "space_group": "R-3c", "share_of_atoms": 0.062, "formation_energy_eV_per_atom": -1.703, "structure_is_from": "the Materials Project"}], "energy_above_that_mixture_meV_per_atom": -41}, "measured": ["Measured on Sr2FeNbO6 (cubic double perovskite, Fm-3m): band gap 2.06 eV."], "notes_on_the_results": {"notes": ["Through its 12 O, Sr shares faces with 6 Sr, 4 Fe and 4 Nb, and corners with 12 Sr. Through its 6 O, Fe shares faces with 8 Sr, and corners with 6 Nb. Through its 6 O, Nb shares faces with 8 Sr, and corners with 6 Fe.", "Another structure of this formula, one from OQMD in space group I4/m, is level with the crystal, and has nearly the same volume.", "Occupations of the d shells' natural orbitals, out of 1 for each spin, with U = 2.5 eV on Fe: Fe, majority 1.00 × 3, 0.99 × 2 and minority 0.25 × 2, 0.10 × 2, 0.09."]}, "run_times": {"relaxation_and_ground_state": ["The learned potential PET-OMat, first guess at the structure, which DFT may not use (20 atoms): 9 s on 4 vCPUs (AMD EPYC).", "r²SCAN+U single point, 5 runs (20 atoms): from 13 s (36 k-points, light settings) to 32 s (36 k-points, spin-polarised) on 4 vCPUs (AMD EPYC), summing to 93 s.", "r²SCAN+U single point, 7 runs (spin-polarised, light settings): from 9 s (20 atoms, 36 k-points) to 22 s (40 atoms, 16 k-points) on 16 vCPUs (AMD EPYC), summing to 1.9 min.", "r²SCAN+U relaxation, 4 runs (spin-polarised): from 14 s (20 atoms, 36 k-points, 4 steps) to 88 s (40 atoms, 80 k-points, 4 steps) on 16 vCPUs (AMD EPYC), summing to 2.3 min.", "r²SCAN+U single point with band energies, 3 runs (40 atoms, 80 k-points, spin-polarised): from 59 s (bands at 10 k-points) to 97 s (bands at 73 k-points) on 16 vCPUs (AMD EPYC), summing to 3.8 min.", "Together these used 2.2 vCPU-hours."]}}